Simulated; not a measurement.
{"formula": "SmNbO4", "space_group": "C2/c", "property": "relaxed structure and ground state", "method": {"name": "r²SCAN+D4", "program": "our DFT code", "in_general": "The crystal is relaxed with density functional theory in our DFT code, a plane-wave PAW code, using r²SCAN+D4, with spin. That is r²SCAN, a meta-GGA functional, with the D4 correction for dispersion forces. DFT starts from a learned potential's guess (PET-MAD or PET-OMat) where that lies near the starting structure, and from the starting structure too where the guess goes far. A few collinear magnetic orders are tried wherever a moment survives, and the relaxation keeps the starting symmetry unless such an order lowers it. All this is at 0 K, for perfectly ordered crystals, without zero-point energy, spin–orbit coupling or a Hubbard U. D4 adds an attraction between pairs of atoms, whose strength goes by their elements, their numbers of neighbours and their estimated charges, and a term for triples. For many elements the pairs' strength can change abruptly with the number of neighbours, which put steps of up to 40 meV per atom in the energies of their measured crystals as we scaled the cells. Such steps turned up with Be, Na, Mg, K, Ca, Cr, Mn, Fe, Co, Ni, Rb, Sr, Tc, Ru, Pd, In, Sn, Cs, Ba, Eu, Re, Os, Tl and Pb, though seldom with some of them. Smaller ones, of up to about 7 meV per atom, also turned up with some of the other elements, most often Mo and W.", "caveats": ["Holding 4f in the core leaves false steps in formation energy. Beyond La's own error against measurement, our sesquioxides in plain r²SCAN are bound too weakly by 0.4 eV for each Pr, 0.25 for Nd and 0.1 for Sm, and too strongly by up to 0.1 for Tb to Er and 0.2 for Tm.", "The steps are smaller in alloys. The energy above competing phases mostly cancels these steps. A frozen 4f shell overstates the lanthanides' contraction. In our r²SCAN tests against measured cells, insulators' volumes were typically 2% too large with Pr or Nd and 1 to 2% too small with Dy to Tm, against 0.5% too large with Y, La or Lu.", "Our PAW files hold the 4f electrons of Sm in the core, as those of a trivalent ion, so its 4f moments and levels are left out unless a method treats that shell by name."]}, "notes": ["Sm is calculated as trivalent, with its 4f electrons held in the core, so their moment and levels are left out. Its PAW file is pslibrary's, regenerated by Quantum ESPRESSO 7.5's atomic code with an added f projector that was set by agreement with VASP.", "Holding 4f in the core leaves false steps in formation energy. Beyond La's own error against measurement, our sesquioxides in plain r²SCAN are bound too weakly by 0.4 eV for each Pr, 0.25 for Nd and 0.1 for Sm, and too strongly by up to 0.1 for Tb to Er and 0.2 for Tm. Gd's and Lu's, with 4f in the valence, are 0.15 and 0.2 too weak on that scale. The steps are smaller in alloys. The energy above competing phases mostly cancels these steps. A frozen 4f shell overstates the lanthanides' contraction. In our r²SCAN tests against measured cells, insulators' volumes were typically 2% too large with Pr or Nd and 1 to 2% too small with Dy to Tm, against 0.5% too large with Y, La or Lu."], "values": {"volume_Å3_per_atom": 12.85, "density_g_per_cm3": 6.62, "band_gap_eV": 4.19, "least_direct_gap_eV": 4.31, "magnetic_order_without_4f_moments": "none"}, "structure": {"cell": {"a": 7.185, "b": 11.165, "c": 5.14, "beta": 131.61}, "sites": [["Sm", "4e", 0, 0.1286, 0.25], ["Nb", "4e", 0, 0.6073, 0.25], ["O", "8f", 0.1557, 0.2912, 0.661], ["O", "8f", 0.2434, 0.4673, 0.1937]], "relaxed_in": "r²SCAN+D4", "starting_structure": "a calculated one from the Materials Project", "before_relaxation": {"space_group": "C2/c", "cell": {"a": 7.21, "b": 11.226, "c": 5.167, "beta": 131.41}, "sites": [["Sm", "4e", 0, 0.1289, 0.25], ["Nb", "4e", 0, 0.606, 0.25], ["O", "8f", 0.1562, 0.2908, 0.6606], ["O", "8f", 0.2443, 0.4679, 0.1991]]}}, "notes_on_the_results": {"notes": ["Relaxed SmNbO₄: space group C2/c, 12 atoms in the primitive cell, 12.85 Å³ per atom, 6.62 g/cm³", "Neighbours: Sm has 8 O at 2.37 to 2.45 Å. Nb has 6 O (2 at 1.85, 2 at 1.91 and 2 at 2.50 Å) [2 more O at 3.09 Å]. O1 has 1 Nb at 1.85 Å and 2 Sm at 2.37 and 2.42 Å. O2 has 2 Nb at 1.91 and 2.50 Å and 2 Sm at 2.39 and 2.45 Å. The shortest Nb–Nb distance is 3.51 Å, Sm–Nb 3.60 Å and Sm–Sm 3.82 Å.", "Formation energy: −3.488 eV per atom, from rhombohedral Sm (space group R-3m), bcc Nb (space group Im-3m) and O₂ molecules.", "Magnetism: no moments survive from a start with parallel spins. Sm's 4f moment is left out, since its 4f electrons are held in the core.", "Band gap (r²SCAN+D4): 4.19 eV, indirect, from Γ to the zone-boundary point k = (0, 1, 0). The least direct gap is 4.31 eV, at the zone-boundary point k = (0, 1, 0). Here k is in the reciprocal axes of the conventional cell."]}, "run_times": {"this_calculation": ["The learned potential PET-OMat, first guess at the structure, which DFT may not use (12 atoms): 9 s on 4 vCPUs (AMD EPYC).", "Our DFT code, r²SCAN+D4 single point, 2 runs (12 atoms): 7 s (60 k-points, spin-polarised) and 10 s (256 k-points) on 4 vCPUs (AMD EPYC).", "Our DFT code, r²SCAN+D4 relaxation (12 atoms, 60 k-points, 8 steps): 10 s on 4 vCPUs (AMD EPYC).", "Our DFT code, r²SCAN+D4 single point with band energies (12 atoms, 60 k-points, bands at 110 k-points): 9 s on 16 vCPUs (AMD EPYC).", "Our DFT code, r²SCAN+D4 single point with band energies (12 atoms, 60 k-points, bands at 10 k-points): 4 s on 4 vCPUs (AMD EPYC).", "Together these used 5.1 vCPU-minutes."]}}